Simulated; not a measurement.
{"formula": "Cu6MnTaTe8", "space_group": "P-4m2", "property": "magnetic ground state among collinear orders", "method": {"name": "r²SCAN+rVV10", "program": "dft", "known_error": "On metals of V to Ni other than oxides and halides in our tests, it told rightly whether a magnet has a net moment or is an antiferromagnet in 82 of 96, made strong magnets' net moments 14% too large on average, and gave moments to 13 of 22 that have no magnetic order. Its competing phases and elements may have used any of our builds. Put on one zero, their energies agreed within 0.13 meV per atom in nine of ten, but about one magnetic run in fifty ended in another state."}, "notes": ["The moments are spins alone, and a site's is that within a sphere whose radius is about 0.4 of its atom's shortest bond.", "A label such as Cu2 counts that element's sites, in the structure's order.", "The values with spin–orbit coupling rest on a further run, with no atom moved and the spins started along c. All the others leave it out.", "Plain r²SCAN's moments in the antiferromagnetic metals that we tested were about right where the measured ones are large, but 1 to 2 μB too high where those are about 2 μB or less. Plain r²SCAN also gives moments, small or large, to many metals that have no magnetic order."], "caution": "Some of these results are doubtful; see the notes after them.", "values": {"magnetic_order": "antiferromagnetic", "kind_of_order_is_decided_in_this_method": true, "net_moment_μB_per_formula_unit": 0.0, "site_moments_μB": {"Cu2": [0.13, -0.13], "Cu3": [0.06, -0.06], "Mn": [3.59, -3.59], "Te2": [0.11, -0.11]}, "with_spin_orbit": {"sizes_of_spin_moments_μB": {"Mn": 3.62}}, "without_it_on_the_same_k_points": {"sizes_of_spin_moments_μB": {"Mn": 3.59}}, "list_of_orders": [{"order": "the ground state's order (spins opposed in none of the Mn–Mn pairs at 5.86 Å and all at 8.32 Å)", "energy_meV_per_magnetic_atom": -44}, {"order": "spins opposed in none of the Mn–Mn pairs at 5.86 Å and half at 8.32 Å", "energy_meV_per_magnetic_atom": -26}, {"order": "spins opposed in all of the Mn–Mn pairs at 5.86 Å and half at 8.32 Å", "energy_meV_per_magnetic_atom": -6.4}, {"order": "spins opposed in all of the Mn–Mn pairs at 5.86 Å and none at 8.32 Å", "energy_meV_per_magnetic_atom": -4.9}, {"order": "parallel spins", "energy_meV_per_magnetic_atom": 0}]}, "structure": {"cell": {"a": 8.298, "c": 5.886}, "sites": [["Cu", "1a", 0, 0, 0], ["Cu", "1b", 0.5, 0.5, 0], ["Cu", "4i", 0.249, 0.249, 0.5], ["Mn", "1c", 0.5, 0.5, 0.5], ["Ta", "1d", 0, 0, 0.5], ["Te", "4j", 0.2613, 0, 0.2385], ["Te", "4k", 0.2448, 0.5, 0.2442]], "relaxed_in": "r²SCAN+rVV10", "starting_structure": "a calculated one, made by putting other elements into a structure from the Materials Project or the Crystallography Open Database and relaxing it with the learned potential PET-OMat"}, "ground_state": {"method": "r²SCAN+rVV10", "program": "dft", "energy_above_hull_meV_per_atom": 29}, "notes_on_the_results": {"notes": ["By their coarse meshes of k-points, the list's energies can be several meV off.", "Spins are parallel out to 5.89 Å, and opposed in all of the Mn–Mn pairs at 8.30 Å and in all at 10.17 Å. The spins form alternating (110) layers, 5.9 Å apart.", "This is the lowest state found from eight collinear starts. The list's distances and energies, per Mn, are from rougher runs with fewer k-points, on the structure relaxed from parallel spins. With the two compared states relaxed and with the full k-points, this state lies 48 meV per Mn below parallel spins. The list leaves out further states, from +5.0 up.", "The ground state's bands, in r²SCAN+rVV10, touch or overlap only slightly, and that functional can close a real gap.", "Spin–orbit coupling takes the ground state's density of states at the Fermi level from 0.15 to 0.20 per eV per atom."]}}